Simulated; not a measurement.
{"material": "amorphous Hf₅₃La₁₉Y₁₉Si₉ oxide", "nominal_atomic_percent": {"Hf": 18.86, "La": 6.76, "O": 64.41, "Si": 3.2, "Y": 6.76}, "how_its_cells_were_made": "The learned potential PET-MAD-S 1.6 cooled 6 melts of about 101 atoms (starting temperature 4000 to 4500 K) at 89 to 99 K/ps, with its pressure corrected to DFT's, to 45% of their starting temperature, and then to 300 K in a few ps. VASP, in r²SCAN+rVV10 without spin, then relaxed each glass's atoms and volume at 0 K. Springs kept the hot anions from pairing. So fast a quench leaves more disorder than a real glass has, and the composition may really crystallise or unmix.", "cell": "Number 4 of 6. One cell's values scatter about the glass's.", "atoms_in_the_cell": {"Hf": 19, "La": 6, "O": 64, "Si": 4, "Y": 6}, "structure": {"method": "A learned potential's quench, last relaxed in r²SCAN+rVV10 by our DFT code.", "cubic_cell_side_angstrom": 10.955, "positions_angstrom": {"Hf": [[5.09, 6.28, 3.43], [3.82, 3.39, 2.39], [8.16, 8.37, 8.28], [6.54, 9.3, 5.03], [1.54, 5.71, 1.59], [9.38, 6.02, 0.4], [7.72, 1.79, 4.95], [9.37, 0.41, 8.37], [9.99, 9.85, 4.25], [4.22, 0.8, 4.21], [5.27, 9.47, 1.78], [8.0, 7.65, 2.7], [4.77, 3.64, 5.51], [1.65, 0.91, 6.01], [10.33, 2.87, 10.83], [7.04, 4.07, 1.87], [10.03, 5.82, 8.07], [10.17, 3.08, 6.89], [3.47, 8.89, 6.74]], "La": [[7.98, 5.36, 5.44], [2.54, 4.05, 9.47], [8.42, 0.66, 1.62], [1.6, 5.44, 5.74], [5.42, 6.49, 10.7], [10.87, 3.15, 3.4]], "O": [[9.7, 4.77, 9.83], [8.31, 2.85, 0.46], [3.8, 7.06, 7.91], [1.68, 9.11, 3.37], [4.5, 8.62, 3.68], [3.72, 4.72, 4.04], [2.82, 6.1, 10.65], [7.07, 9.58, 2.79], [3.5, 4.5, 7.14], [7.35, 5.21, 0.03], [9.48, 2.37, 8.94], [8.46, 5.62, 2.3], [10.27, 10.04, 2.23], [6.49, 8.08, 9.27], [10.71, 1.74, 1.56], [9.17, 3.26, 5.01], [1.19, 2.36, 10.12], [1.68, 9.98, 0.43], [9.45, 7.37, 9.48], [6.42, 4.8, 3.76], [9.91, 9.45, 7.62], [0.58, 7.2, 7.48], [6.11, 0.32, 4.77], [6.03, 0.06, 0.47], [8.48, 6.92, 7.07], [8.67, 7.95, 0.86], [10.37, 5.19, 6.06], [7.71, 2.52, 2.98], [9.56, 7.92, 3.83], [5.95, 7.42, 1.88], [5.1, 2.54, 3.78], [2.56, 1.93, 3.16], [2.85, 7.51, 5.21], [10.74, 4.52, 1.13], [5.42, 5.68, 6.1], [8.33, 9.52, 5.59], [5.08, 5.0, 1.74], [0.85, 9.13, 9.22], [5.46, 9.17, 6.73], [8.94, 1.37, 6.61], [5.32, 2.62, 1.05], [3.3, 10.53, 5.52], [0.65, 4.38, 8.08], [3.96, 10.81, 2.44], [0.86, 2.8, 5.66], [6.2, 1.87, 9.55], [3.04, 6.94, 2.56], [8.88, 0.48, 3.9], [5.44, 5.05, 8.76], [0.58, 0.96, 7.72], [1.4, 9.54, 6.65], [9.87, 0.1, 10.33], [0.55, 0.31, 4.5], [3.38, 9.75, 8.58], [0.36, 7.05, 0.61], [6.73, 7.33, 4.37], [7.64, 10.39, 8.53], [6.55, 3.06, 6.07], [3.84, 1.12, 10.27], [2.44, 3.98, 1.12], [1.02, 5.19, 3.44], [4.5, 8.81, 0.03], [8.61, 4.34, 7.56], [3.5, 2.04, 5.83]], "Si": [[5.31, 1.48, 10.84], [4.62, 5.69, 7.51], [0.43, 8.79, 7.7], [2.88, 8.15, 3.69]], "Y": [[1.84, 0.35, 9.62], [10.48, 9.1, 0.23], [5.54, 10.05, 9.21], [2.56, 8.19, 10.21], [7.5, 3.63, 9.31], [1.47, 0.09, 2.32]]}}, "density": {"method": "The volume that VASP's r²SCAN+rVV10 gave after the learned potential's quench.", "known_error": "It was 4% from the measured density (root mean square) in 45 oxide glasses and dense films.", "g_per_cm3": 7.44}, "thermal_conductivity": {"method": "Calculated by the harmonic theory of Allen and Feldman, in r²SCAN+rVV10 without spin, by our plane-wave PAW DFT code. That relaxed the cell's atoms again at its volume, to 0.003 eV/Å, and found its force constants by perturbation theory, at 500 eV and Γ. They were interpolated to 4×4×4 wavevectors, with the long-ranged forces of the Born charges. A mode's diffusivity sums its couplings to the others by the heat flux, and we gave that sum's delta function a Gaussian's standard deviation of 1.1 meV, which is four spacings of the lower half of the modes. The modes have Bose–Einstein statistics, and the structure is frozen at every temperature. Anharmonicity, the long free paths of sound waves, any electrons' heat and a film's interfaces are left out.", "known_error": "It usually reads low, and it failed its check on films. For about 55 bulk oxide glasses at room temperature, it gave a median 0.8 of the measured value, and 0.65 to 1.1 for eight in ten. About a quarter of those were measured as diffusivities, which we multiplied by our own heat capacities. For 19 oxide and nitride films the median was 0.8 too, but that range was 0.5 to 1.6, and it predicted the changes between one laboratory's films no better than assuming none. In–Zn and In–Ga–Zn oxides read 0.45 to 0.75, and no oxide of Hf or Zr could be checked. Other temperatures are nearly unchecked, and the cold values can be much lower still, as Si₃N₄'s was at 100 K.", "at_300_k_w_per_m_k": 0.775, "along_x_y_and_z_at_300_k_w_per_m_k": [0.743, 0.825, 0.757], "by_temperature_w_per_m_k": {"100 K": 0.404, "150 K": 0.547, "200 K": 0.651, "250 K": 0.724, "300 K": 0.775, "400 K": 0.837, "500 K": 0.871, "600 K": 0.892}}, "dielectric_response": {"method": "Perturbation theory in r²SCAN+rVV10 by our DFT code, on a shifted 2×2×2 mesh, with the ions' part from the harmonic modes at Γ. One soft mode can dominate that part in a cell.", "known_error": "These weren't themselves checked against measurements. In 356 oxide cells both constants were a median 2% above those of a method in VASP, whose static constant erred by about 25% against measured oxides. That one was 1.6 to 1.8 times too high for five of nine films with much La or Zr, and only 0.4 to 0.6 of the four highest measured constants, those of Nb₂O₅, SrTa₂O₆, LaLuO₃ and a bismuth borate.", "electronic_dielectric_constant": 4.03, "static_dielectric_constant": 18.9, "mean_born_charges_e": {"Hf": 4.8, "La": 4.17, "O": -2.39, "Si": 3.35, "Y": 3.9}}, "run_times": ["r²SCAN+rVV10 relaxation, perturbation theory with a field and Allen–Feldman sums in our DFT code (99 atoms): 840 s on 16 vCPUs (AMD EPYC)."]}